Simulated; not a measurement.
{"formula": "CaAl2Te4", "space_group": "P4/nbm", "property": "point defect", "of": {"defect": "Ca on Al's site", "site": ["Al", "2d", 0.75, 0.25, 0.5]}, "method": {"name": "HSE06 supercell at one k-point, with the atoms held where r²SCAN+rVV10 left them after a search in PBEsol, and corrected for its size", "program": "VASP 6.6.1, with our DFT code for the band gap and the permittivities, and pydefect 0.10.1 for the correction", "known_error": "This sort of defect wasn't checked systematically, but donors' levels deeper than 0.1 eV were 0.3 eV from measured ones on average, and anion vacancies' 0.5 eV; it binds localised holes less deeply than our study in r²SCAN, by up to 2 eV in the widest gaps."}, "notes": ["Only the nearest neighbours are listed, so longer bonds may be left out.", "The remaining notes are on the crystal's structure and ground state.", "The gap in r²SCAN+rVV10 is typically 20 to 30% too narrow, by our tests.", "With spin–orbit coupling a gap in r²SCAN+rVV10 is usually too narrow, so it needn't be nearer the real one than the gap without."], "caution": "Some of these results are doubtful; see the notes after them.", "values": {"host_band_gap_eV": 1.98, "stable_charges": [0, -1], "further_charges_may_be_stable": true, "transition_levels": [{"charges": "0/-1", "above_valence_band_eV": null, "below_conduction_band_eV": null}]}, "structure": {"origin_choice": 2, "cell": {"a": 8.08, "c": 6.703}, "sites": [["Ca", "2a", 0.25, 0.25, 0], ["Al", "2c", 0.75, 0.25, 0], ["Al", "2d", 0.75, 0.25, 0.5], ["Te", "8m", 0.0725, 0.9275, 0.2474]], "relaxed_in": "r²SCAN+rVV10", "starting_structure": "a calculated one, made by putting other elements into a structure from the Materials Project or the Crystallography Open Database and relaxing it with the learned potential PET-OMat"}, "ground_state": {"method": "r²SCAN+rVV10", "program": "our DFT code", "energy_above_hull_meV_per_atom": 7, "magnetic_order": "none"}, "notes_on_the_results": {"notes": ["Charges from +1 to −1 were calculated, in a supercell of 56 atoms whose images lie 13.2 Å apart. There, at one mean-value k-point, away from Γ, VASP relaxed nine defect structures with PBEsol, and then, with r²SCAN+rVV10, the best at each charge that the defect held. A relaxation stops, often at its first step in the second functional, once it is predicted to gain under 4 meV more in the first or 8 meV in the second, and that gain is counted. One that runs out of steps may have up to 50 meV left. The size correction (after Kumagai and Oba) uses a static permittivity of 12.2 to 12.9 by axis. Of two sites it is on the one that is lowest at a charge of −1, by 0.75 eV in PBEsol. Its other charges were started only there, and on another site its levels may differ.", "VASP then ran HSE06 on three of the defect's structures and on the perfect cell, with the atoms held. Those are the states that were stable in r²SCAN or might become so, and the hybrid hasn't tested any other charge. The valence-band top is the perfect cell's highest level, moved by r²SCAN's step from its k-point to the true top, and the gap of 2.0 eV is HSE06's by our DFT code. These values leave out spin–orbit coupling, which narrows the ground state's gap by 0.12 eV.", "A carrier is widely spread in the hybrid. In so small a cell its exchange with itself and the size correction then make its level too deep, so that isn't settled. In our tests such acceptors came out 0.15 to 0.35 eV deeper than measured.", "As the Fermi level rises through the gap, the defect's charge goes from 0 to −1. (0/−1) isn't settled, and came out 0.07 eV above the valence-band top and 1.90 eV below the conduction-band bottom. No positive state was found to be stable in the gap (but no starting structure put a second hole into the first one's distortion).", "Counting from the valence-band top, the study from r²SCAN+rVV10's energies, in the same gap, has (0/−1) at 0.27 eV. That study's energy at a charge of 0 isn't plain r²SCAN's, whose self-interaction tends to spread a carrier. The trapped hole's energy is taken from its orbital, as calculated in the same structure without that carrier.", "At a charge of −1, it has 4 Te at 2.94 Å and 2 Al at 3.40 Å, where Al had 4 Te at 2.64 Å and 2 Al at 3.35 Å. At a charge of 0, with one unpaired electron and 58% of the atoms' spin on two Te, it has 4 Te at 2.96 to 3.00 Å and 2 Al at 3.44 to 3.47 Å, where Al had 4 Te at 2.64 Å and 2 Al at 3.35 Å, and lies 0.3 Å off the site.", "At a charge of 0 a carrier has a wide orbital, which in so small a cell gains up to 0.07 eV too much by exchange with itself, so it may be bound that much less."]}, "run_times": {"this_property": ["Our DFT code, r²SCAN single point, 2 runs (14 atoms): 10 s (24 k-points) and 15 s (96 k-points) on 4 vCPUs (AMD EPYC).", "Our DFT code, r²SCAN single point with band energies (14 atoms, 24 k-points, bands at 53 k-points): 12 s on 16 vCPUs (AMD EPYC).", "Our DFT code, r²SCAN single point with band energies (14 atoms, 24 k-points, bands at 28 k-points): 20 s on 4 vCPUs (AMD EPYC).", "Our DFT code, HSE06 single point with band energies (14 atoms, 36 k-points, bands at 1 k-point): 53 s on 16 vCPUs (AMD EPYC).", "Our DFT code, r²SCAN single point with band energies (14 atoms, 54 k-points, bands at 4 k-points): 14 s on 4 vCPUs (Intel Xeon).", "Our DFT code, r²SCAN DFPT Γ-point phonons, permittivity and Born charges with their ground state (14 atoms, 36 k-points, further k-points of its own for the field's response): 1.8 min on 16 vCPUs (Intel Xeon).", "pydefect, finite-size charge corrections, 14 runs: 2 to 5 s each on 4 vCPUs, summing to 37 s.", "Its runs, timed or not, include those on the perfect crystal, and the semilocal search for the defect's structures."]}}